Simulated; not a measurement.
{"formula": "LaF3", "space_group": "P6_3cm", "property": "relaxed structure and formation energy", "method": {"name": "r²SCAN", "program": "dft", "known_error": "On oxides and halides in our tests, it missed measured formation enthalpies by 0.07 eV per atom and volumes by 1% on average. Its competing phases and elements may have used any of our builds. Put on one zero, their energies agreed within 0.13 meV per atom in nine of ten, but about one magnetic run in fifty ended in another state."}, "notes": ["A learned potential took the relaxation's first steps, and DFT finished it. No distortion of lower symmetry was looked for, except any that an order of spins or orbitals brings, so the crystal may be unstable against one.", "The hull is built from a list of measured and predicted phases of these elements, in the same method. Most of those were relaxed by a learned potential and then loosely by DFT, which in a few left the potential's cell as it was.", "A label such as F1 counts that element's sites, in the structure's order.", "The formation energy is relative to double hcp La and F₂ molecules.", "The gap of a halide in r²SCAN is typically 25 to 35% too narrow, by our tests."], "values": {"formation_energy_eV_per_atom": -4.508, "energy_above_hull_meV_per_atom": 0, "cohesive_energy_eV_per_atom": 6.15, "band_gap_eV": 7.05, "gap_is_direct": true, "least_direct_gap_eV": 7.05, "density_g_per_cm3": 5.95, "volume_Å3_per_atom": 13.67, "magnetic_order": "none", "dimensions_of_bonding": 3, "is_polar": true, "nearest_neighbours_Å": {"La–F": 2.4}, "neighbours": {"La": "10 F at 2.40 to 2.83 Å [1 more F at 3.08 Å]", "F1": "3 La at 2.40 Å", "F2": "3 La at 2.44 Å", "F3": "3 La (1 at 2.46 and 2 at 2.52 Å)", "F4": "4 La (1 at 2.46, 1 at 2.47 and 2 at 2.83 Å, the nearest two 128° apart)"}, "lowest_mixture_of_other_formulas": [{"formula": "La4F15", "space_group": "R-3c", "share_of_atoms": 0.679, "formation_energy_eV_per_atom": -3.565, "structure_is_by_analogy": true}, {"formula": "LaF2", "space_group": "Fm-3m", "share_of_atoms": 0.321, "formation_energy_eV_per_atom": -3.783, "structure_is_from": "the Materials Project"}], "energy_above_that_mixture_meV_per_atom": -872}, "measured": ["Measured on LaF3 (P-3c1): band gap 9.7 eV.", "Measured on LaF3 (P-3c1): band gap 10.0 eV (approximate value).", "Measured on LaF3 (P-3c1): band gap 10.0 eV (approximate).", "Measured on LaF3 (P-3c1): cohesive energy 6.13 eV per atom (heats of formation).", "Measured on LaF3 (P-3c1): density 5.94 g/cm³ (given as specific gravity).", "Measured on LaF3 (P-3c1): density 5.962 g/cm³ (single crystal, 208 K).", "Measured on LaF3 (hexagonal, P-3c1): density 5.9 g/cm³ (298 K).", "Measured on LaF3 (P-3c1): formation enthalpy -1700 kJ/mol, or -4.405 eV/atom.", "Measured on LaF3 (P-3c1): formation enthalpy -1732 kJ/mol, or -4.488 eV/atom.", "Measured on LaF3 (P-3c1): formation enthalpy -1700 kJ/mol.", "Measured: volume 13.62 Å³/atom (diffraction)."], "structure": {"cell": {"a": 7.179, "c": 7.348}, "sites": [["La", "6c", 0.3267, 0, 0], ["F", "2a", 0, 0, 0.0716], ["F", "4b", "1/3", "2/3", 0.4537], ["F", "6c", 0.2802, 0, 0.3312], ["F", "6c", 0.3755, 0, 0.6686]], "relaxed_in": "r²SCAN", "before_relaxation": {"source": "a calculated one from the Materials Project", "space_group": "P6_3cm", "cell": {"a": 7.165, "c": 7.331}, "sites": [["La", "6c", 0.3266, 0, 0], ["F", "2a", 0, 0, 0.0719], ["F", "4b", "1/3", "2/3", 0.4535], ["F", "6c", 0.2799, 0, 0.3312], ["F", "6c", 0.3757, 0, 0.6687]]}}, "notes_on_the_results": {"notes": ["Through its 10 F, La shares faces with 2 La, edges with 8 La, and corners with 2 La.", "Another structure of this formula, a measured one (COD 9017319) in space group P-3c1, is level with the crystal, and has nearly the same volume.", "The relaxed crystal is itself among the listed phases, one from the Materials Project, and the Materials Project or the COD lists a sample in its space group.", "No moments survive from a start with parallel spins.", "The band gap is direct, at Γ."]}, "run_times": {"relaxation_and_ground_state": ["The learned potential PET-MAD, first guess at the structure, which DFT may not use (24 atoms): 23 s on 4 vCPUs (AMD EPYC).", "r²SCAN single point, 2 runs (24 atoms): 25 s (135 k-points) and 26 s (48 k-points, spin-polarised) on 4 vCPUs (AMD EPYC).", "r²SCAN relaxation (24 atoms, 48 k-points, 5 steps): 9 s on 16 vCPUs (AMD EPYC).", "r²SCAN single point with band energies (24 atoms, 48 k-points, bands at 28 k-points): 11 s on 16 vCPUs (AMD EPYC).", "r²SCAN single point with band energies (24 atoms, 48 k-points, bands at 3 k-points): 14 s on 4 vCPUs (AMD EPYC).", "Together these used 11 vCPU-minutes."]}}